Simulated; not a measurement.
{"formula": "CdZn3Te4", "space_group": "P-43m", "property": "infrared spectrum", "method": {"name": "r²SCAN+rVV10, from the harmonic vibrations at Γ and the Born charges, with the response to a field in r²SCAN", "program": "dft", "known_error": "In our tests of r²SCAN on 200 measured infrared and Raman lines of 41 crystals, half of the frequencies were within 1.6% and nine in ten within 7%, soft ones worst, but no intensity was compared with a measurement."}, "notes": ["By symmetry, the optical modes are A1 + E, seen in Raman spectra alone; 4T2, seen in both Raman and infrared spectra; and 2T1, seen in neither.", "The lines are at their harmonic, transverse frequencies. Stability away from Γ wasn't calculated. Intensities are areas, averaged over directions and for a mole of the formula as it's written. A relative one has the largest as 100, and is null where symmetry forbids the line. Only the main shares of the kinetic energy are given. A line with no motion named may still stretch bonds.", "The values leave out spin–orbit coupling.", "The remaining notes are on the crystal's structure and ground state.", "The gap in r²SCAN+rVV10 is typically 20 to 30% too narrow, by our tests.", "With spin–orbit coupling a gap in r²SCAN+rVV10 is usually too narrow, so it needn't be nearer the real one than the gap without."], "structure": {"cell": {"a": 6.192}, "sites": [["Cd", "1a", 0, 0, 0], ["Zn", "3c", 0, 0.5, 0.5], ["Te", "4e", 0.2598, 0.2598, 0.2598]], "relaxed_in": "r²SCAN+rVV10", "starting_structure": "an ordered model of a disordered alloy, made by putting other elements into a structure from the Materials Project or the Crystallography Open Database and relaxing it with the learned potential PET-OMat"}, "values": {"infrared_active_lines": 4, "strongest_line_cm-1": 175, "its_intensity_km_per_mol": 741, "total_intensity_km_per_mol": 1078, "highest_polar_longitudinal_frequency_cm-1": 198, "lines": [{"frequency_cm-1": 44, "symmetry": "T2", "relative_intensity": 0, "raman_active": true, "kinetic_energy": "Te 46%, Cd 34%, Zn 20%"}, {"frequency_cm-1": 53, "symmetry": "T1", "relative_intensity": null, "raman_active": false, "kinetic_energy": "Te 52%, Zn 48%"}, {"frequency_cm-1": 139, "symmetry": "E", "relative_intensity": null, "raman_active": true, "kinetic_energy": "Te 100%"}, {"frequency_cm-1": 146, "symmetry": "A1", "relative_intensity": null, "raman_active": true, "kinetic_energy": "Te 100%"}, {"frequency_cm-1": 156, "symmetry": "T2", "relative_intensity": 38, "raman_active": true, "kinetic_energy": "Cd 52%, Te 39%", "motion": "stretches Cd–Te"}, {"frequency_cm-1": 166, "symmetry": "T1", "relative_intensity": null, "raman_active": false, "kinetic_energy": "Zn 52%, Te 48%", "motion": "stretches Zn–Te"}, {"frequency_cm-1": 175, "symmetry": "T2", "relative_intensity": 100, "raman_active": true, "kinetic_energy": "Zn 74%, Te 25%", "motion": "stretches Zn–Te"}, {"frequency_cm-1": 177, "symmetry": "T2", "relative_intensity": 7, "raman_active": true, "kinetic_energy": "Zn 73%, Te 27%", "motion": "stretches Zn–Te"}]}, "ground_state": {"method": "r²SCAN+rVV10", "program": "dft", "energy_above_hull_meV_per_atom": 11, "magnetic_order": "none"}, "notes_on_the_results": {"notes": ["The Born charges, as means over directions and each element's atoms, are 2.12 for Cd, 2.05 for Zn and −2.07 for Te. A flat surface's strongest phonon polariton, at which the permittivity is −1, lies at 196 cm⁻¹."]}, "run_times": {"this_property": ["r²SCAN+rVV10 finite-difference Γ-point phonons with their ground state (8 atoms, 54 k-points): 19 s on 16 vCPUs (AMD EPYC).", "r²SCAN DFPT permittivity and Born charges with their ground state (8 atoms, 54 k-points, 6×6×6 k-mesh for the density and further k-points of its own for the field's response): 38 s on 4 vCPUs (AMD EPYC).", "Together these used 7.6 vCPU-minutes."]}}